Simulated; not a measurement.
{"formula": "SrGeO3", "space_group": "P2_12_12_1", "property": "lattice thermal conductivity", "of": {"temperature_K": 300}, "method": {"name": "the phonons' Boltzmann equation with three-phonon, four-phonon and isotope scattering, and wave-like tunnelling between branches, on forces from r²SCAN", "program": "The DFT code, phono3py 4.13 and FourPhonon 1.3, with our own scripts for the force constants", "known_error": "In our test of r²SCAN near 300 K on 7 crystals with such strongly damped phonons, it was typically a factor of 1.4 from the measured value, and mostly too low."}, "notes": ["The crystal is taken as perfectly ordered, and any mixing of its elements on one kind of site, as in a solid solution, would usually lower the conductivity, and greatly if their masses differ widely.", "The conductivity is a mean over directions, for the perfect lattice as it is at 0 K, whether or not that survives to this temperature.", "The force constants were fitted to the forces in 70 randomly displaced supercells, with Born charges found by perturbation theory with r²SCAN.", "The strongest bonds set the cubic forces' share, which says little of a loosely held atom.", "The carriers' medians are weighted by the heat that each mode carries, and that of the free path needn't be the product of the other two. These medians follow whichever modes still carry the heat, so more scattering can raise them.", "Branches are counted from the lowest at each wavevector.", "The phonons' mesh has 297 wavevectors, and a listed mode's share of the heat is that of all its equivalent wavevectors together. The modes nearest Γ also stand for the longer waves that the mesh misses, so their shares, and those of the lowest frequencies, depend on the mesh.", "Tunnelling between branches is in the conductivity, and is left out of the shares of the heat and of the medians.", "An element's sites are numbered in the order in which the structure lists them.", "Wavevectors q are in the reciprocal axes of the conventional cell.", "The remaining notes are on the crystal's structure and ground state.", "The gap in r²SCAN is typically 20 to 30% too narrow, by our tests."], "caution": "Some of these results are doubtful; see the notes after them.", "values": {"conductivity_W_per_m_K": 1.9, "conductivity_by_axis_W_per_m_K": {"a": 2.1, "b": 2.0, "c": 1.4}, "isotopically_pure_conductivity_W_per_m_K": 1.9, "conductivity_in_100_nm_grains_W_per_m_K": 1.5, "conductivity_by_axis_within_one_100_nm_grain_W_per_m_K": {"a": 1.8, "b": 1.6, "c": 1.1}, "frequency_below_which_heat_is_carried_in_100_nm_grains_cm-1": {"50%": 58, "90%": 385}, "percent_of_heat_by_the_lowest_three_branches_in_100_nm_grains": 50, "lattice_thermal_diffusivity_mm2_per_s": 0.87, "isochoric_heat_capacity_MJ_per_m3_K": 2.13, "heat_carriers": {"median_free_path_nm": 11, "median_speed_km_per_s": 2.3, "median_lifetime_ps": 4.3, "percent_of_heat_capacity_that_carries_half_the_heat": 0.88}, "frequency_below_which_heat_is_carried_cm-1": {"50%": 52, "90%": 340}, "percent_of_heat_by_frequency_cm-1": {"0 to 100": 79, "100 to 200": 8, "200 to 300": 2, "300 to 400": 4, "400 to 500": 1, "500 to 600": 4, "over 600": 2}, "percent_of_heat_by_branch": {"1": 25, "2": 21, "3": 13, "4": 6, "5": 11, "6": 2, "7 to 60": 22}, "modes_that_carry_the_most_heat": [{"branch": 2, "at": "q = (0, 0, 1/3)", "equivalent_wavevectors": 2, "frequency_cm-1": 23, "speed_km_per_s": 2.3, "lifetime_ps": 61, "percent_of_heat": 4.6}, {"branch": 3, "at": "q = (0, 1/9, 0)", "equivalent_wavevectors": 2, "frequency_cm-1": 33, "speed_km_per_s": 4.8, "lifetime_ps": 20, "percent_of_heat": 4.3}, {"branch": 1, "at": "q = (1/11, 0, 0)", "equivalent_wavevectors": 2, "frequency_cm-1": 17, "speed_km_per_s": 2.8, "lifetime_ps": 52, "percent_of_heat": 4.1}, {"branch": 2, "at": "q = (1/11, 1/9, 0)", "equivalent_wavevectors": 4, "frequency_cm-1": 24, "speed_km_per_s": 2.3, "lifetime_ps": 36, "percent_of_heat": 3.4}, {"branch": 1, "at": "q = (0, 0, 1/3)", "equivalent_wavevectors": 2, "frequency_cm-1": 21, "speed_km_per_s": 2.4, "lifetime_ps": 38, "percent_of_heat": 3.1}, {"branch": 1, "at": "q = (0, 1/9, 0)", "equivalent_wavevectors": 2, "frequency_cm-1": 16, "speed_km_per_s": 2.2, "lifetime_ps": 56, "percent_of_heat": 2.6}, {"branch": 5, "at": "q = (1/11, 0, 1/3)", "equivalent_wavevectors": 4, "frequency_cm-1": 52, "speed_km_per_s": 3.4, "lifetime_ps": 8.3, "percent_of_heat": 2.0}, {"branch": 2, "at": "q = (0, 1/9, 1/3)", "equivalent_wavevectors": 4, "frequency_cm-1": 31, "speed_km_per_s": 2.5, "lifetime_ps": 15, "percent_of_heat": 2.0}], "heat_capacity_weighted_anharmonic_linewidth_percent_of_frequency": 4.1, "cubic_forces_at_classical_thermal_displacements_percent_of_harmonic": 16, "four_phonon_percent_of_heat_carrying_phonons_scattering": 13, "tunnelling_percent_of_conductivity": 17}, "structure": {"cell": {"a": 4.379, "b": 5.532, "c": 12.379}, "sites": [["Sr", "4a", 0.2186, 0.1742, 0.3635], ["Ge", "4a", 0.1769, 0.8152, 0.5806], ["O", "4a", 0.2292, 0.2841, 0.9453], ["O", "4a", 0.2308, 0.1236, 0.585], ["O", "4a", 0.2523, 0.3805, 0.1855]], "relaxed_in": "r²SCAN", "starting_structure": "a guess, made by putting other elements into another crystal's structure, and relaxing or resizing it with learned potentials"}, "ground_state": {"method": "r²SCAN", "program": "dft", "energy_above_hull_meV_per_atom": 38, "magnetic_order": "none"}, "notes_on_the_results": {"notes": ["The conductivity would be 13% higher without four-phonon scattering, and unchanged in the relaxation-time approximation.", "Our own correction for the longest sound waves, which phono3py's mesh samples poorly, gives 13% of the conductivity.", "The grains' walls are taken to scatter every phonon. The conductivity in grains includes 0.32 W/(m K) of tunnelling, which was calculated again with the walls' scattering added to the modes' widths. The values by axis within one grain include tunnelling.", "Tunnelling isn't calculated again for the mean values without four-phonon scattering and with one isotope of each element, but is held at 0.32 W/(m K).", "By the fitted force constants, the lowest optical mode at Γ is 45 cm⁻¹, moving the atoms mostly along b, with 40% of its kinetic energy on Ge, 36% on Sr and 24% on O (10% on O1); and the lowest mode of the waves that double the cell, at q = (0, 0, 1/2), is 31 cm⁻¹, moving the atoms mostly along b, with 42% of its kinetic energy on Sr, 36% on Ge and 22% on O. Under 40 cm⁻¹ the fit can be off by tens of cm⁻¹, and can hide a weak instability. A mode can be low because its atoms are heavy, so these shares needn't show which atom is held most loosely.", "At 300 K its phonons are strongly damped. Heat then also shifts their frequencies, which is left out, and can change the value by a third or more.", "A separate calculation of its harmonic spectrum, by frozen waves, found no imaginary mode at its own wavevectors.", "The remaining notes are on the crystal's structure and ground state.", "The crystal lies 38 meV per atom above another structure of this formula, a measured one (COD 1530475) in space group P-1."]}, "run_times": {"this_property": ["Drawing of randomly displaced supercells: 2 s on 4 vCPUs (AMD EPYC).", "r²SCAN single point, 52 runs: from 8 s (100 atoms, 2 k-points) to 32 s (100 atoms, 2×2×2 k-mesh) on 16 vCPUs (AMD EPYC), summing to 10 min.", "r²SCAN single point, 22 runs: from 15 s (60 atoms, 3 k-points) to 22 s (60 atoms, 4 k-points) on 4 vCPUs, summing to 7.0 min.", "r²SCAN DFPT permittivity and Born charges with their ground state (20 atoms, 32 k-points, further k-points of its own for the field's response): 28 s on 16 vCPUs (AMD EPYC).", "phono3py and FourPhonon, phonon Boltzmann transport with three-phonon scattering and randomly sampled four-phonon processes, after a fit of force constants to given forces (20 atoms, 297 three-phonon q-points): 5.7 min on 16 vCPUs (AMD EPYC).", "Together these used 4.9 vCPU-hours."]}}